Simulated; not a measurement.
{"formula": "K2LaIO6", "space_group": "Fm-3m", "property": "relaxed structure and formation energy", "method": {"name": "r²SCAN", "program": "dft", "known_error": "On oxides and halides in our tests, it missed measured formation enthalpies by 0.07 eV per atom and volumes by 1% on average. Its competing phases and elements may have used any of our builds. Put on one zero, their energies agreed within 0.13 meV per atom in nine of ten, but about one magnetic run in fifty ended in another state."}, "notes": ["A learned potential took the relaxation's first steps, and DFT finished it. No distortion of lower symmetry was looked for, except any that an order of spins or orbitals brings, so the crystal may be unstable against one.", "The values with spin–orbit coupling rest on a further run, with no atom moved. All the others leave it out.", "The hull is built from a list of measured and predicted phases of these elements, in the same method. Most of those were relaxed by a learned potential and then loosely by DFT, which in a few left the potential's cell as it was.", "Our list of phases has no other structure of this formula, so none was compared.", "The gap in r²SCAN is typically 20 to 30% too narrow, by our tests."], "structure": {"cell": {"a": 8.495}, "sites": [["K", "8c", 0.25, 0.25, 0.25], ["La", "4a", 0, 0, 0], ["I", "4b", 0.5, 0.5, 0.5], ["O", "24e", 0.2783, 0, 0]], "relaxed_in": "r²SCAN", "before_relaxation": {"source": "a calculated one from the Alexandria database", "space_group": "Fm-3m", "cell": {"a": 8.564}, "sites": [["K", "8c", 0.25, 0.25, 0.25], ["La", "4a", 0, 0, 0], ["I", "4b", 0.5, 0.5, 0.5], ["O", "24e", 0.2769, 0, 0]]}}, "values": {"formation_energy_eV_per_atom": -1.858, "energy_above_hull_meV_per_atom": 0, "cohesive_energy_eV_per_atom": 4.25, "band_gap_eV": 3.22, "gap_is_direct": false, "least_direct_gap_eV": 3.25, "density_g_per_cm3": 4.77, "volume_Å3_per_atom": 15.32, "magnetic_order": "none", "formation_energy_with_spin_orbit_eV_per_atom": -1.849, "band_gap_with_spin_orbit_eV": 3.23, "least_direct_gap_with_spin_orbit_eV": 3.26, "dimensions_of_bonding": 3, "is_polar": false, "nearest_neighbours_Å": {"I–O": 1.88, "La–O": 2.36, "K–O": 3.01}, "neighbours": {"K": "12 O at 3.01 Å [KO₁₂ cuboctahedron]", "La": "6 O at 2.36 Å [LaO₆ octahedron]", "I": "6 O at 1.88 Å [IO₆ octahedron]", "O": "1 I at 1.88 Å, 1 La at 2.36 Å and 4 K at 3.01 Å"}, "shortest_distances_of_other_pairs_Å": {"K–La": 3.68}, "lowest_mixture_of_other_formulas": [{"formula": "K3IO5", "space_group": "P3_121", "share_of_atoms": 0.6, "formation_energy_eV_per_atom": -1.256, "structure_is_by_analogy": true}, {"formula": "La3IO8", "space_group": "Cmcm", "share_of_atoms": 0.4, "formation_energy_eV_per_atom": -2.619, "structure_is_by_analogy": true}], "energy_above_that_mixture_meV_per_atom": -56}, "notes_on_the_results": {"notes": ["Through its 6 O, La shares corners with 6 I. Through its 6 O, I shares corners with 6 La. That count leaves out K.", "The formation energy is relative to bcc K, double hcp La, solid I₂ and O₂ molecules.", "The relaxed crystal is itself among the listed phases, one from Alexandria.", "No moments survive from a start with parallel spins.", "The band gap is indirect, from Γ to X. The least direct gap lies at X."]}, "run_times": {"relaxation_and_ground_state": ["The learned potential PET-MAD, first guess at the structure, which DFT may not use (10 atoms): 16 s on 4 vCPUs (AMD EPYC).", "r²SCAN single point, 3 runs (10 atoms): from 8 s (4×4×4 k-mesh) to 11 s (4×4×4 k-mesh, spin-polarised) on 4 vCPUs (Intel Xeon), summing to 28 s.", "r²SCAN relaxation (10 atoms, 4×4×4 k-mesh, 4 steps): 13 s on 4 vCPUs (Intel Xeon).", "r²SCAN single point with band energies, 2 runs (10 atoms, 4×4×4 k-mesh): 10 s (bands at 12 k-points) and 13 s (bands at 32 k-points) on 4 vCPUs (Intel Xeon).", "r²SCAN+SOC single point with band energies (10 atoms, 4×4×4 k-mesh, bands at 9 k-points): 19 s on 4 vCPUs (Intel Xeon).", "Together these used 6.6 vCPU-minutes."]}}